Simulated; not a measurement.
{"material": "WTeS on PdS₂", "family": "stacked monolayers of transition-metal dichalcogenides", "design": {"first": "PdS2", "second": "WTeS"}, "what": "The band offsets of one monolayer on another. The barrier for an electron is the second sheet's conduction edge less the first's, and for a hole the first's valence edge less the second's. Where a sheet's two faces are of different elements, the one named last faces the other sheet. A polar sheet's free structure may be given either way up. No sheet's stability was tested. Structures are Cartesian, in Å.", "method": "Each free sheet is relaxed in r²SCAN+rVV10 within its structure type, after a rough relaxation in PBEsol. Its band edges against the vacuum are HSE06's, with r²SCAN's shift by spin–orbit coupling. A slightly strained common cell, relaxed in r²SCAN+rVV10, adds the dipole that joining makes. It stands for a twisted or incommensurate stack, on which the spacing and binding depend. The sheets' mixing of states and screening of each other are left out, as are excitons, and an alloy is one ordered cell. All is in VASP, without spin polarisation.", "check_against_measurements": {"summary": "Five measured barriers for electrons, all between dichalcogenides of Mo, W or Pt, were missed by 0.07 eV on average, and the difference between two that share a sheet by 0.13 eV, against 0.29 for predicting no change. Three are differences of excitons' energies that neglect their binding, so are probably too small (Baranowski 2017, Catanzaro 2023, Zhao 2024), one is converted from a valence offset (Li 2021, with Goryca 2019's gaps), and the only one from tunnelling spectra was missed by 0.26 eV (Zhang 2025). No polar sheet, no sheet of Zr, Hf or Pd, and no gap or binding energy was checked.", "properties": {"barrier for electrons": {"bar": "missed, with only five measured junctions and four independent changes, where it asks for six of each (their error in a change was 0.13 eV, against 0.29 for predicting none)", "least_change_taken_as_resolved": "0.3 eV"}}, "failed": {"barrier for holes": "an error in a change of 1.12 eV, against a bar of 0.35 and 1.07 for predicting no change, mostly through three doubtful measurements among nine"}}, "caution": "Some of these results are doubtful; see the notes after them.", "first": {"name": "PdS2", "formula": "PdS2", "structure_type": "pentagons, like PdSe₂", "edges_against_the_facing_vacuum_eV": {"r2SCAN": {"valence": -5.717, "conduction": -4.298}, "HSE06": {"valence": -6.219, "conduction": -3.982}, "HSE06_with_spin_orbit_shift": {"valence": -6.212, "conduction": -3.998}}, "edges_in_this_cell's_zone": ["0.41 Å⁻¹ from Γ", "0.81 Å⁻¹ from Γ"], "gap_eV": 2.214, "least_direct_gap_eV": 2.674, "vacuum_rise_from_far_to_facing_side_eV": -0.0, "before_relaxing": {"symbols": ["Pd", "Pd", "S", "S", "S", "S"], "cell": [[5.4168, 0.0, 0.0], [0.0, 5.5388, 0.0], [0.0, 0.0, 15.3176]], "positions": [[0.0, 0.0, 7.6588], [2.7084, 2.7694, 7.6588], [2.112552, -0.636962, 7.0], [-2.112552, 0.636962, 8.3176], [0.595848, 2.132438, 7.0], [-0.595848, -2.132438, 8.3176]]}, "relaxed": {"symbols": ["Pd", "Pd", "S", "S", "S", "S"], "cell": [[5.40475, 0.0, 0.0], [0.0, 5.522563, 0.0], [0.0, 0.0, 15.2937]], "positions": [[0.0, 0.0, 7.64685], [2.702375, 2.761282, 7.64685], [2.150235, 4.914822, 7.0], [3.254515, 0.607741, 8.2937], [0.55214, 2.15354, 7.0], [4.85261, 3.369023, 8.2937]]}}, "second": {"name": "WTeS", "formula": "WTeS", "structure_type": "trigonal prisms, like MoS₂", "edges_against_the_facing_vacuum_eV": {"r2SCAN": {"valence": -5.868, "conduction": -4.512}, "HSE06": {"valence": -6.12, "conduction": -4.383}, "HSE06_with_spin_orbit_shift": {"valence": -6.078, "conduction": -4.428}}, "edges_in_this_cell's_zone": ["0.06 Å⁻¹ from Γ", "K"], "gap_eV": 1.649, "least_direct_gap_eV": 1.746, "vacuum_rise_from_far_to_facing_side_eV": 1.481, "before_relaxing": {"symbols": ["S", "W", "Te"], "cell": [[3.1702, 0.0, 0.0], [-1.5851, 2.745474, 0.0], [0.0, 0.0, 17.635568]], "positions": [[0.0, 1.830316, 7.0], [0.0, 0.0, 8.583144], [0.0, 1.830316, 10.635568]]}, "relaxed": {"symbols": ["S", "W", "Te"], "cell": [[3.349885, 0.0, 0.0], [-1.674943, 2.901086, 0.0], [0.0, 0.0, 17.371237]], "positions": [[-0.0, 1.934057, 7.0], [-0.0, 0.0, 8.476005], [-0.0, 1.934057, 10.371237]]}}, "alignment": "type I, with both carriers lowest in WTeS", "barriers_from_first_into_second_eV": {"electron": -0.381, "hole": -0.184}, "stack": {"principal_strains": [[0.0003, -0.0119], [0.0123, -0.0003]], "spacing_A": 3.223, "rigid_binding_meV_per_A2": 16.64, "rise_of_second_sheet_by_the_dipole_eV": 0.05, "before_relaxing": {"symbols": ["Pd", "Pd", "S", "S", "S", "S", "Pd", "Pd", "S", "S", "S", "S", "Pd", "Pd", "S", "S", "S", "S", "Pd", "Pd", "S", "S", "S", "S", "Pd", "Pd", "S", "S", "S", "S", "S", "W", "Te", "S", "W", "Te", "S", "W", "Te", "S", "W", "Te", "S", "W", "Te", "S", "W", "Te", "S", "W", "Te", "S", "W", "Te", "S", "W", "Te", "S", "W", "Te", "S", "W", "Te", "S", "W", "Te", "S", "W", "Te", "S", "W", "Te", "S", "W", "Te"], "cell": [[12.108395, 0.0, 0.0], [0.338015, 12.183188, 0.0], [0.0, 0.0, 22.066937]], "positions": [[9.889526, 7.309913, 7.64685], [6.223205, 6.091594, 7.64685], [5.714023, 3.942323, 7.0], [6.732388, 8.240866, 8.2937], [8.404578, 5.658487, 7.0], [4.041833, 6.524701, 8.2937], [7.33264, 2.436638, 7.64685], [3.66632, 1.218318, 7.64685], [3.495153, 11.252236, 7.0], [4.175503, 3.36759, 8.2937], [5.847692, 0.785212, 7.0], [1.484948, 1.651426, 8.2937], [5.113771, 9.746551, 7.64685], [1.44745, 8.528231, 7.64685], [0.938268, 6.37896, 7.0], [1.956633, 10.677503, 8.2937], [3.628822, 8.095125, 7.0], [11.374474, 8.961339, 8.2937], [2.556885, 4.873275, 7.64685], [10.99896, 3.654956, 7.64685], [10.489778, 1.505685, 7.0], [11.508143, 5.804228, 8.2937], [1.071937, 3.22185, 7.0], [8.817588, 4.088063, 8.2937], [0.0, 0.0, 7.64685], [8.78009, 10.964869, 7.64685], [8.270908, 8.815598, 7.0], [8.951258, 0.930953, 8.2937], [10.961463, 10.531763, 7.0], [6.598719, 11.397976, 8.2937], [10.476112, 7.750651, 11.6957], [11.859047, 9.104338, 13.171705], [10.476112, 7.750651, 15.066937], [9.578749, 4.501801, 11.6957], [10.961683, 5.855488, 13.171705], [9.578749, 4.501801, 15.066937], [8.681385, 1.252951, 11.6957], [10.064319, 2.606638, 13.171705], [8.681385, 1.252951, 15.066937], [8.122036, 10.187289, 11.6957], [9.504971, 11.540976, 13.171705], [8.122036, 10.187289, 15.066937], [7.224673, 6.938438, 11.6957], [8.607607, 8.292126, 13.171705], [7.224673, 6.938438, 15.066937], [6.327309, 3.689588, 11.6957], [7.710243, 5.043275, 13.171705], [6.327309, 3.689588, 15.066937], [5.429945, 0.440738, 11.6957], [6.81288, 1.794425, 13.171705], [5.429945, 0.440738, 15.066937], [4.870597, 9.375076, 11.6957], [6.253531, 10.728763, 13.171705], [4.870597, 9.375076, 15.066937], [3.973233, 6.126226, 11.6957], [5.356167, 7.479913, 13.171705], [3.973233, 6.126226, 15.066937], [3.075869, 2.877376, 11.6957], [4.458804, 4.231063, 13.171705], [3.075869, 2.877376, 15.066937], [2.516521, 11.811714, 11.6957], [3.56144, 0.982213, 13.171705], [2.516521, 11.811714, 15.066937], [1.619157, 8.562864, 11.6957], [3.002091, 9.916551, 13.171705], [1.619157, 8.562864, 15.066937], [0.721793, 5.314013, 11.6957], [2.104728, 6.6677, 13.171705], [0.721793, 5.314013, 15.066937], [11.932825, 2.065163, 11.6957], [1.207364, 3.41885, 13.171705], [11.932825, 2.065163, 15.066937], [11.373476, 10.999501, 11.6957], [0.31, 0.17, 13.171705], [11.373476, 10.999501, 15.066937]]}, "relaxed": {"symbols": ["Pd", "Pd", "S", "S", "S", "S", "Pd", "Pd", "S", "S", "S", "S", "Pd", "Pd", "S", "S", "S", "S", "Pd", "Pd", "S", "S", "S", "S", "Pd", "Pd", "S", "S", "S", "S", "S", "W", "Te", "S", "W", "Te", "S", "W", "Te", "S", "W", "Te", "S", "W", "Te", "S", "W", "Te", "S", "W", "Te", "S", "W", "Te", "S", "W", "Te", "S", "W", "Te", "S", "W", "Te", "S", "W", "Te", "S", "W", "Te", "S", "W", "Te", "S", "W", "Te"], "cell": [[12.108395, 0.0, 0.0], [0.338015, 12.183188, 0.0], [0.0, 0.0, 21.933712]], "positions": [[9.880669, 7.309541, 7.700118], [6.222185, 6.093412, 7.700118], [5.699568, 3.945404, 7.025931], [6.741893, 8.248272, 8.350727], [8.403305, 5.659289, 7.022421], [4.032207, 6.548671, 8.331388], [7.330217, 2.432338, 7.68964], [3.668884, 1.218229, 7.711567], [3.478817, 11.260165, 7.026502], [4.198213, 3.37256, 8.365877], [5.848603, 0.77935, 7.033953], [1.483745, 1.650294, 8.361129], [5.107579, 9.750914, 7.695613], [1.447019, 8.521187, 7.693494], [0.920614, 6.373778, 7.030236], [1.968303, 10.668048, 8.345743], [3.631387, 8.101412, 7.000549], [11.368833, 8.966251, 8.352218], [2.553861, 4.873997, 7.709969], [10.999115, 3.650416, 7.699468], [10.490759, 1.506772, 7.0], [11.510938, 5.803259, 8.353324], [1.080514, 3.216654, 7.044358], [8.803226, 4.087712, 8.330289], [12.446494, 12.181558, 7.701419], [8.786426, 10.95899, 7.693525], [8.255875, 8.816648, 7.026118], [8.979018, 0.928366, 8.32044], [10.97002, 10.527075, 7.029958], [6.600177, 11.396902, 8.34624], [10.476963, 7.741091, 11.565082], [11.859525, 9.108237, 13.027673], [10.476866, 7.752752, 14.920836], [9.590008, 4.500634, 11.583922], [10.970277, 5.858245, 13.042329], [9.580818, 4.502681, 14.931588], [8.67082, 1.25786, 11.592972], [10.0667, 2.610074, 13.048318], [8.67889, 1.248073, 14.931306], [8.125156, 10.184879, 11.555957], [9.50619, 11.542534, 13.035434], [8.119398, 10.184901, 14.917133], [7.228027, 6.923812, 11.567896], [8.60883, 8.292418, 13.030957], [7.22502, 6.938087, 14.922325], [6.327762, 3.686165, 11.563372], [7.712118, 5.041234, 13.041469], [6.327817, 3.68946, 14.933712], [5.42309, 0.452051, 11.567619], [6.807086, 1.8019, 13.046859], [5.428014, 0.435361, 14.927443], [4.868891, 9.373948, 11.552937], [6.253858, 10.735934, 13.026135], [4.869746, 9.376698, 14.914295], [3.975943, 6.110821, 11.584766], [5.359453, 7.48194, 13.033315], [3.974886, 6.127431, 14.926214], [3.07097, 2.876977, 11.57261], [4.462775, 4.22883, 13.044641], [3.073522, 2.876333, 14.930932], [2.521082, 11.823292, 11.570565], [3.561822, 0.989551, 13.042959], [2.513436, 11.807804, 14.921389], [1.618456, 8.556462, 11.556022], [3.00165, 9.92018, 13.027015], [1.61796, 8.564776, 14.917626], [0.729949, 5.306317, 11.570503], [2.106735, 6.669055, 13.038032], [0.725461, 5.312707, 14.929593], [11.923573, 2.06714, 11.56496], [1.205782, 3.419384, 13.041628], [11.933062, 2.05941, 14.929258], [11.372359, 11.001721, 11.554986], [0.308525, 0.175933, 13.032452], [11.373862, 10.99596, 14.918859]]}}, "notes_on_the_results": {"warnings": ["One barrier is too near zero for this method to settle the type of alignment."]}, "run_times": ["r²SCAN+rVV10 relaxation of a free sheet in VASP, on 6×6 k-points (6 atoms): 737 s on 16 vCPUs (Intel Xeon).", "r²SCAN and HSE06 bands of a free sheet in VASP, on 10×8 k-points (6 atoms): 448 s on 16 vCPUs (Intel Xeon).", "r²SCAN bands of a free sheet with spin–orbit coupling in VASP, on 20×16 k-points (6 atoms): 824 s on 16 vCPUs (Intel Xeon).", "r²SCAN+rVV10 relaxation of a free sheet in VASP, on 10×10 k-points (3 atoms): 247 s on 16 vCPUs (Intel Xeon).", "r²SCAN and HSE06 bands of a free sheet in VASP, on 18×18 k-points (3 atoms): 421 s on 16 vCPUs (AMD EPYC).", "r²SCAN bands of a free sheet with spin–orbit coupling in VASP, on 36×36 k-points (3 atoms): 406 s on 16 vCPUs (Intel Xeon).", "r²SCAN+rVV10 search for the stack's spacing in VASP, on 2×2 k-points (75 atoms): 2,921 s on 60 vCPUs (AMD EPYC).", "r²SCAN+rVV10 relaxation of the stack in VASP, on 2×2 k-points, 2 runs (75 atoms): 800 to 1,912 s each on 60 vCPUs (AMD EPYC).", "r²SCAN+rVV10 energy and dipole of the stack in VASP, on 2×2 k-points (75 atoms): 645 s on 60 vCPUs (AMD EPYC).", "r²SCAN+rVV10 energy and dipole of the stack's lower sheet in VASP, on 2×2 k-points (30 atoms): 1,114 s on 60 vCPUs (AMD EPYC).", "r²SCAN+rVV10 energy and dipole of the stack's upper sheet in VASP, on 2×2 k-points (45 atoms): 317 s on 60 vCPUs (Intel Xeon)."]}